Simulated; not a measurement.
{"formula": "CdBeSe2", "space_group": "P-4m2", "property": "band gap", "method": {"name": "HSE06, without phonons or spin–orbit coupling, but for the values that name the coupling", "program": "dft", "known_error": "In our tests on 150 semiconductors to which it gave 1 to 4 eV, HSE06 missed the measured gap by 0.3 eV on average, and was up to about 1 eV too narrow in ionic ones."}, "notes": ["The change that spin–orbit coupling makes to the gap is from HSE06 made self-consistent with it.", "In our tests on 16 gaps under 4 eV, HSE06 with the coupling was 0.2 eV narrower than measured on average, and it can be 1 eV narrower in an ionic crystal."], "values": {"band_gap_eV": 2.47, "gap_type": "direct", "valence_top_at": "Γ", "conduction_bottom_at": "Γ", "least_direct_gap_eV": 2.47, "band_gap_with_spin_orbit_eV": 2.34, "least_direct_gap_with_spin_orbit_eV": 2.34}, "structure": {"cell": {"a": 3.912, "c": 5.873}, "sites": [["Cd", "1a", 0, 0, 0], ["Be", "1c", 0.5, 0.5, 0.5], ["Se", "2g", 0, 0.5, 0.2974]], "relaxed_in": "r²SCAN", "starting_structure": "a calculated one from the Open Quantum Materials Database"}, "ground_state": {"method": "r²SCAN", "program": "dft", "energy_above_hull_meV_per_atom": 78, "band_gap_eV": 2.04, "magnetic_order": "none"}, "run_times": {"this_property": ["HSE06 single point with band energies (4 atoms, 108 k-points, bands at 1 k-point): 9 s on 16 vCPUs (AMD EPYC).", "r²SCAN+SOC single point with band energies (4 atoms, 64 k-points, with a search for the band edges over many further k-points): 16 s on 4 vCPUs (AMD EPYC).", "HSE06+SOC single point (4 atoms, 108 k-points): 31 s on 16 vCPUs (AMD EPYC).", "Together these used 12 vCPU-minutes."]}}